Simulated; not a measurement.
{"material": "A free film of tetragonal (P4₂/nmc) HfO2 with (110) faces, 6 layers of cations thick, at its crystal's own lattice, with 1 × (HF taken up) on each face of the cell", "series": ["A free film of tetragonal (P4₂/nmc) HfO2 with (110) faces, 6 layers of cations thick, at its crystal's own lattice, with both faces ended alike. What changes is the ending.", "A free film of HfO2 with faces that come from the fluorite cube's {100}, 6 layers of cations thick, at its crystal's own lattice, with 1 × (HF taken up) on each face of the cell. What changes is the phase and its face.", "A free film of a compound in the phase tetragonal (P4₂/nmc) with (110) faces, 6 layers of cations thick, at its crystal's own lattice, with 1 × (HF taken up) on each face of the cell. What changes is the compound.", "A free film of tetragonal (P4₂/nmc) HfO2 with (110) faces, 6 layers of cations thick, at its crystal's own lattice, with n × (HF taken up) on each face of the cell. What changes is the number n."], "method": "Plane-wave PAW DFT in VASP 6.6.1, with static nuclei and a 600 eV cutoff, on a neutral periodic film of Hf12O24F2H2 with 14 Å of vacuum and a dipole correction. It was cut from the crystal's r²SCAN+rVV10 structure (indexed on a cell of 3.565, 3.565 and 5.157 Å at 90.0°, 90.0° and 90.0°), with a face of 5.042 × 5.157 Å at 90.0°. Energies are on a 2×2 k-mesh that is shifted off Γ. Levels are on a 2×2 one with Γ, which can miss a band's edge, and so are HSE06's energies, as differences from r²SCAN+rVV10's. One-shot HSE06 is HSE06's energy and levels on r²SCAN+rVV10's orbitals, without self-consistency. There is no vibrational energy, substrate or electrode. The learned potential PET-MAD, with an electrostatic term of ours, relaxed 672 arrangements of a face on 2 cuts of the crystal, with the inside held, and then 80 whole films. It also relaxed 4 starts made from the forms that like films take at another thickness or strain, in a smaller cell or in a like compound. With steps from PET-MAD, r²SCAN+rVV10 relaxed 6 structures, and this is the lowest that keeps the phase. The others ended +0.04, +0.04, +0.11, -2.42 and -2.52 eV from it. No larger cell was searched, and no other phase unless this film or a like one fell into it. Every atom was free, with no symmetry. The other functionals' values are single points on that structure and on its crystal's. By our own marks, a film keeps its phase if at most a twentieth of its middle layers' bonds break, as few are new, and as vectors they lie within 0.3 Å of the crystal's on average, and keep 40% of the differences between their lengths. A bond that moves by over 1.2 Å counts as broken.", "known_errors": ["We have no measured energy for this sort of ending.", "The crystals' ionisation energies in HSE06, one-shot or self-consistent, against 9 from photoemission on oxides and GaN: 7% off on average (our mark is 10%), and 3 are too large in size; the changes between them are 71% off (mark 50%), and 24 of 27 go the right way. This missed our marks.", "A search with twice the effort, from another seed, found a lower form, by over 0.02 J/m², in 3 of 34 films with an ending or moved ions that keep their phase. The largest gain was 0.09 J/m², or 8% of their mean surface energy.", "The records give the forms so found, but a film with no such start may have missed as much.", "With hydrogen on the faces, the levels depend on which of several nearly tied arrangements is lowest. In 33 of our first 94 watered films with several forms, those within 0.1 eV of each other differed by over 0.5 eV in the vacuum's step, and by up to 1.9 eV, or 30% of an ionisation energy.", "In PBEsol, Quantum ESPRESSO's energies for each area differ from VASP's by 1.1% on average, in 82 of our bare films.", "On average over the 348 of our bare HfO2 films that had both, one-shot HSE06 differs from self-consistent HSE06 by 0.3% in the energy for each area, +0.05 eV (+0.6%) in the ionisation energy and +0.13 eV (+2.5%) in the gap.", "Another code, our DFT code, with its own PAW files, puts the polar, antipolar and tetragonal crystals' r²SCAN+rVV10 energies over the monoclinic's within 2.1 meV per cation of VASP's, and within 3.5%."], "doubts": ["Some of these results are doubtful; see the notes after them."], "thickness_at_the_crystal's_density_nm": 1.51, "r²SCAN+rVV10_phase": "Of the 48 bonds that its middle has as cut, it has broken 0, and it has made 0 new. As vectors they lie 0.12 Å from the crystal's, and have 86% of the differences between their lengths. The coordination there is 6.7. So it keeps its phase. It is only metastable, as another film that was found lies 2.52 eV a cell (210 meV per cation) lower in r²SCAN+rVV10, at the same lattice. Of the 48 bonds that that one's middle has as cut, it has broken 6, and it has made 0 new. As vectors they lie 0.72 Å from the crystal's, and have 45% of the differences between their lengths. The coordination there is 6.7. So it has left its phase, as it was cut. Of the compound's crystals that we calculated, each turned and strained to fit, the nearest to its middle is monoclinic (P2₁/c), with the atoms a root-mean-square 0.12 Å off, and the next is non-polar orthorhombic (Pbcn), at 0.36 Å.", "energies": {"about": "The film's energy over that of its crystal and the gases, for the area of its two faces, so it's their mean. The cell takes up 2 HF, as free molecules at 0 K.", "surface_energy_J_per_m2": {"r²SCAN+rVV10": 0.693, "r²SCAN": 0.499, "PBEsol": 0.504, "LDA": 0.548, "one-shot HSE06": 0.505, "HSE06": 0.502, "spread_as_percent_of_the_main_value": 28}, "the_compound's_usual_phase": "monoclinic (P2₁/c)", "the_film's_energy_over_that_phase's_crystal_and_the_gases_meV_per_cation": {"r²SCAN+rVV10": 315.2, "r²SCAN": 282.5, "PBEsol": 271.0, "LDA": 262.7, "one-shot HSE06": 292.0, "HSE06": 290.5}, "its_own_crystal's_part_of_that_meV_per_cation": {"r²SCAN+rVV10": 127.8, "r²SCAN": 147.5, "PBEsol": 134.8, "LDA": 114.6, "one-shot HSE06": 155.5, "HSE06": 154.7}, "coverage": "3.85 × (HF taken up) per nm²", "energy_of_the_change_from_the_bare_film_eV": {"for": "each (HF taken up)", "r²SCAN+rVV10": -2.585, "r²SCAN": -2.436, "PBEsol": -2.305, "LDA": -2.769, "one-shot HSE06": -2.209, "HSE06": -2.207, "methods_agree_on_the_sign": "yes"}}, "r²SCAN+rVV10_stress": {"about": "The film's stress beyond its crystal's, as the mean of its two faces. It's positive where a face would shrink, and x is along the cell's first axis.", "surface_stress_N_per_m": {"xx": 1.9, "yy": 4.13, "xy": 0.01}}, "levels_eV": {"the_top's_vacuum_over_the_bottom's": {"r²SCAN+rVV10": 0.02, "r²SCAN": 0.02, "PBEsol": 0.02, "LDA": 0.02, "HSE06": 0.02}, "about_the_edges": "Against the vacuum beside each face. The film's own edges are its last filled and first empty levels, wherever in the film they lie. The crystal's edges are those of the bulk, placed by the mean potential at the middle layers' cations, so they leave out surface states and confinement.", "the_film's_own_edges": {"r²SCAN+rVV10": {"top": {"ionisation_energy": 7.76, "electron_affinity": 3.13}, "bottom": {"ionisation_energy": 7.75, "electron_affinity": 3.12}, "gap": 4.63}, "one-shot HSE06": {"top": {"ionisation_energy": 8.53, "electron_affinity": 2.64}, "bottom": {"ionisation_energy": 8.51, "electron_affinity": 2.63}, "gap": 5.89}, "HSE06": {"top": {"ionisation_energy": 8.53, "electron_affinity": 2.77}, "bottom": {"ionisation_energy": 8.51, "electron_affinity": 2.76}, "gap": 5.75}}, "the_crystal's_edges": {"r²SCAN+rVV10": {"top": {"ionisation_energy": 8.2, "electron_affinity": 3.03}, "bottom": {"ionisation_energy": 8.19, "electron_affinity": 3.02}, "gap": 5.17}, "one-shot HSE06": {"top": {"ionisation_energy": 8.91, "electron_affinity": 2.57}, "bottom": {"ionisation_energy": 8.9, "electron_affinity": 2.55}, "gap": 6.34}, "HSE06": {"top": {"ionisation_energy": 8.96, "electron_affinity": 2.72}, "bottom": {"ionisation_energy": 8.95, "electron_affinity": 2.7}, "gap": 6.24}}, "change_in_the_crystal's_ionisation_energy_from_the_bare_film_as_the_faces'_mean": {"r²SCAN+rVV10": -0.11, "one-shot HSE06": -0.11, "HSE06": -0.08, "methods_agree_on_the_sign": "yes"}}, "r²SCAN+rVV10_structure": {"about": "Coordinations are Hoppe's effective ones, with their weighted bond lengths. An anion's charge is Bader's, with its hydrogens'. A face's anions are those down to 1.2 Å under its outer layer of cations.", "space_group_within_0.05_A": "P2", "its_cut_leaves_two_like_faces": true, "the_crystal": {"coordination": 6.8, "bond_A": 2.143, "bader_charge_e": 2.67, "anions": ["8 O on 4 cations at 2.21 Å, -1.33 e"]}, "layers_of_cations_from_the_top": {"coordination": [6.2, 7.1, 6.7, 6.7, 7.1, 6.2], "bond_A": [2.109, 2.161, 2.142, 2.144, 2.161, 2.109], "bader_charge_e": [2.66, 2.67, 2.66, 2.67, 2.67, 2.66]}, "spacings_between_them_A": [2.59, 2.517, 2.532, 2.517, 2.59], "their_changes_from_the_crystal's_percent": [2.7, -0.1, 0.4, -0.2, 2.7], "each_face's_anions_and_any_foreign_ones_inside": {"top": ["1 F on 2 cations at 2.11 Å, -0.75 e", "1 O on 2 cations at 1.99 Å, -1.23 e", "1 O on 3 cations at 2.16 Å, -1.35 e", "1 OH on 2 cations at 2.20 Å, -0.68 e"], "bottom": ["1 F on 2 cations at 2.11 Å, -0.75 e", "1 O on 2 cations at 1.99 Å, -1.23 e", "1 O on 3 cations at 2.16 Å, -1.35 e", "1 OH on 2 cations at 2.20 Å, -0.68 e"]}, "cell_A": [[5.042, 0.0, 0.0], [0.0, 5.157, 0.0], [0.0, 0.0, 29.4]], "fractional_positions": {"H": "0.4166 0.9293 0.7617; 0.0859 0.9308 0.2383", "F": "0.7961 0.6994 0.7567; 0.7062 0.7013 0.2434", "O": "0.6831 0.1996 0.7525; 0.2884 0.8136 0.7472; 0.1739 0.3269 0.6926; 0.6970 0.7260 0.6741; 0.7046 0.2327 0.6668; 0.1715 0.8278 0.6607; 0.2216 0.2149 0.5928; 0.7513 0.7828 0.5872; 0.7352 0.2874 0.5834; 0.2459 0.7000 0.5826; 0.2519 0.8126 0.5002; 0.7522 0.2016 0.5001; 0.7516 0.7098 0.5000; 0.2522 0.2983 0.4999; 0.2569 0.7022 0.4176; 0.7664 0.2887 0.4168; 0.7514 0.7841 0.4128; 0.2801 0.2169 0.4073; 0.3303 0.8291 0.3394; 0.7975 0.2347 0.3333; 0.8049 0.7280 0.3260; 0.3282 0.3284 0.3075; 0.2138 0.8154 0.2529; 0.8188 0.2016 0.2477", "Hf": "0.5110 0.4818 0.7195; 0.9429 0.9905 0.7142; 0.9827 0.5048 0.6309; 0.4868 0.9835 0.6265; 0.9981 0.0037 0.5447; 0.5032 0.5036 0.5416; 0.0001 0.5040 0.4585; 0.5042 0.0049 0.4555; 0.0153 0.9851 0.3736; 0.5196 0.5065 0.3692; 0.5591 0.9924 0.2860; 0.9912 0.4837 0.2806"}}, "notes_on_the_results": {"doubts": ["Any faces with which it leaves its phase are passed over, so its faces needn't be those that it has at other thicknesses.", "No barrier towards the lower film was calculated, so this one may only rest on a shoulder on the way there.", "The bare film keeps this phase only while its symmetry is held, and the ending's energy counts from that held film."]}, "run_times": ["a crystal's r²SCAN+rVV10 relaxation in VASP, with steps from PET-MAD, 6 runs (12 atoms): 264 to 519 s each on 8 vCPUs (AMD EPYC).", "a search of the faces with the learned potential PET-MAD, 6 runs (36 to 40 atoms): 151 to 581 s each on 16 vCPUs (AMD EPYC, Intel Xeon).", "a film's r²SCAN+rVV10 relaxation in VASP, with steps from PET-MAD, 21 runs (36 to 40 atoms): 424 to 2,243 s each on 16 vCPUs (AMD EPYC, Intel Xeon).", "relaxations with the learned potential PET-MAD, 7 runs (36 to 40 atoms): 27 to 121 s each on 8 vCPUs (AMD EPYC, Intel Xeon).", "a film's single points in VASP, in r²SCAN+rVV10, r²SCAN, PBEsol and the LDA, with Bader's charges by critic2, 2 runs (36 to 40 atoms): 549 to 620 s each on 16 vCPUs (AMD EPYC, Intel Xeon).", "a film's one-shot HSE06 single point in VASP, after one in r²SCAN+rVV10, 2 runs (36 to 40 atoms): 351 to 357 s each on 16 vCPUs (AMD EPYC).", "a film's HSE06 single point in VASP, after one in r²SCAN+rVV10, 2 runs (36 to 40 atoms): 1,329 to 1,780 s each on 32 vCPUs (AMD EPYC, Intel Xeon).", "a crystal's single points in VASP, in r²SCAN+rVV10, r²SCAN, PBEsol and the LDA, with Bader's charges by critic2, 2 runs (12 atoms): 212 to 288 s each on 8 vCPUs (AMD EPYC).", "a crystal's one-shot HSE06 single point in VASP, after one in r²SCAN+rVV10, 3 runs (12 atoms): 132 to 157 s each on 8 vCPUs (AMD EPYC).", "a crystal's HSE06 single point in VASP, after one in r²SCAN+rVV10 (12 atoms): 391 s on 16 vCPUs (Intel Xeon).", "a crystal's HSE06 single point in VASP, after one in r²SCAN+rVV10, 2 runs (12 atoms): 583 to 947 s each on 32 vCPUs (AMD EPYC).", "a crystal's r²SCAN+rVV10 relaxation in VASP, with steps from PET-MAD, 3 runs (12 to 24 atoms): 415 to 482 s each on 16 vCPUs (AMD EPYC).", "a crystal's single points in VASP, in r²SCAN+rVV10, r²SCAN, PBEsol and the LDA, with Bader's charges by critic2 (12 atoms): 176 s on 16 vCPUs (AMD EPYC).", "a molecule's r²SCAN+rVV10 relaxation in VASP, and its single points in the other functionals (2 atoms): 496 s on 16 vCPUs (AMD EPYC)."]}